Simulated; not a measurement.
{"formula": "La2CuPN", "space_group": "P2_1/m", "property": "optical response and colour of a metal", "method": {"name": "r²SCAN", "program": "dft", "known_error": "In our tests on 21 metals, its reflectance near 633 nm missed the measured one by 4 percentage points in the median, but by 19 to 28 in copper, TiN and AuAl₂, and in an earlier test by 38 in VN."}, "notes": ["The spectrum is that of independent particles, without local fields or spin–orbit coupling. The free electrons' damping isn't calculated, but taken as 0.1 eV. The transitions between bands are smeared by 0.1 eV, and their lifetimes, which would smooth peaks and dips, are left out.", "A reflectance is a flat surface's at normal incidence, and the colour is that of its mirror reflection in daylight. They and ε are means over polarisations. The film is free-standing and has that mean ε, and the sunlight is AM1.5G. The sphere is far smaller than the wavelength, and a value for a range is a mean over photon energy. The dip is the lowest clear local minimum from 390 to 750 nm, and its place is only rough.", "r²SCAN puts the filled d bands of Cu too high, so any transitions from them begin too low, in a true metal by some tenths of an eV. r²SCAN misplaces the f levels of La, so the transitions from or to them are unreliable.", "The lowest plasmon is taken as the first energy at which ε₁ rises through zero with an ε₂ under 2, or under 5 if that zero is sharp. The strongest peak of energy loss can lie far higher. Over 8 eV ε₁ often grazes zero, so the plasmon can be many eV wide, and another zero could have counted. Its energy hasn't been tested against measurement."], "values": {"unscreened_plasma_energy_of_free_electrons_eV": 2.32, "least_unscreened_plasma_energy_over_polarisations_eV": 1.59, "polarisation_of_plasmon_and_onset": "in the direction in which the crystal conducts best", "lowest_plasmon_eV": 13.25, "interband_onset_eV": null, "reflectance_percent": {"450 nm": 35, "550 nm": 30, "633 nm": 31, "650 nm": 32}, "permittivity_at_633_nm": {"ε1": 5.4, "ε2": 7.6}, "dip_in_reflectance": {"wavelength_nm": 580, "reflectance_percent": 29}, "interband_ε2": {"0.5 eV": 19, "0.75 eV": 15, "1 eV": 16, "1.25 eV": 11, "1.5 eV": 6.7, "2 eV": 7.2, "3 eV": 8.0, "5 eV": 8.1}, "colour_CIELAB": {"L*": 62, "a*": 1, "b*": -6, "C*": 6}, "sunlight_absorbed_by_an_opaque_piece_percent": 64, "daylight_through_a_10_nm_film_percent": 49, "width_of_hyperbolic_range_eV": 0.0, "absorption_of_a_small_sphere_in_water_um2_per_um3": {"400 to 700 nm": 13, "700 to 1350 nm": 8.5}, "mean_interband_ε2_from_800_to_2500_nm": 13}, "structure": {"cell": {"a": 6.526, "b": 3.907, "c": 8.276, "beta": 108.16}, "sites": [["La", "2e", 0.198, 0.25, 0.3856], ["La", "2e", 0.2167, 0.25, 0.9631], ["Cu", "2e", 0.5238, 0.25, 0.7462], ["P", "2e", 0.6781, 0.25, 0.3003], ["N", "2e", 0.8383, 0.25, 0.828]], "relaxed_in": "r²SCAN", "starting_structure": "a calculated one from the Alexandria database"}, "ground_state": {"method": "r²SCAN", "program": "dft", "energy_above_hull_meV_per_atom": 97, "magnetic_order": "none"}, "notes_on_the_results": {"notes": ["The free electrons' plasma energy is 2.32 eV (2.8 along b, 2.4 at 35° from c and 1.6 at 17° from a). The plasmon is given for light polarised in the direction in which the crystal conducts best. That polarisation's ε₁ first rises through zero at 0.71 eV, but with an ε₂ of 16 that is too damped to count as a plasmon. The lowest zero that is sharp, or has little loss, is the plasmon at 13.25 eV.", "Up to 8 eV, the mean ε₂ of the transitions between bands has a local peak of 9.6 at 2.8 eV. For light polarised in the direction in which the crystal conducts best, the ε₂ of the transitions between bands is already over 1 at 0.3 eV, the lowest energy that is looked at, so no onset is given. A clear window, in which it stays under 1 just above the plasmon, is looked for only where the plasmon lies under 5 eV.", "At 633 nm, depending on the polarisation, the reflectance runs from 27 to 33%, a contrast of 7 points by the unrounded values.", "Between 0.5 and 5 eV, a small sphere of it in water absorbs with its most prominent peak at 1.36 eV, where its cross-section for each volume is 12 μm² per μm³ and ε is 0.10 + 5.9i for the polarisation that absorbs most. By 5 eV that cross-section has risen further, to 43. The sphere's plasmon needs ε₁ near −3.5 and a small ε₂.", "From 6.18 eV to 7.10 eV, ε₁ is negative for one polarisation and positive for another, and that is the widest of several such stretches. But to count as hyperbolic it has to be larger in size than ε₂ in both, and no such range is 0.05 eV wide. Within that stretch it comes nearest at 6.57 eV, where ε is −0.67 + 6.5i at 30° from a and 0.78 + 7.4i along b."]}, "run_times": {"this_property": ["r²SCAN single point with independent-particle optics (10 atoms, 288 k-points, 144-point k-mesh for the optics, 158 bands, k·p interpolation between the k-points): 1.9 min on 4 vCPUs (AMD EPYC)."]}}